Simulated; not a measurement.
{"formula": "BiCuS2", "space_group": "Pnma", "property": "point defect", "of": {"defect": "interstitial Bi"}, "method": {"name": "r²SCAN+rVV10 supercell at one k-point, searched from several starting structures in PBEsol, corrected for its size, and set against HSE06's band edges", "program": "VASP 6.6.1, with our DFT code for the band edges and the permittivity, and pydefect 0.10.1 for the correction", "known_error": "This sort of defect wasn't checked systematically, but donors' levels deeper than 0.1 eV were 0.4 eV from measured ones on average, and anion vacancies' 0.6 eV; formation energies were 0.5 eV off for Schottky and Frenkel pairs, nearly all in halides, and a like calculation of neutral oxygen vacancies was 0.8 eV off."}, "notes": ["Charges from +3 to +1 were calculated, in a supercell of 64 atoms whose images lie 9.9 Å apart. There, at one mean-value k-point, away from Γ, VASP relaxed twelve defect structures with PBEsol, and then, with r²SCAN+rVV10, the best at each charge that the defect held. A relaxation stops, often at its first step in the second functional, once it is predicted to gain under 4 meV more in the first or 8 meV in the second, and that gain is counted. One that runs out of steps may have up to 50 meV left. The size correction (after Kumagai and Oba) uses a static permittivity of 17 to 38 by axis.", "Only its likeliest places were calculated, so a lower one may have been missed. Only the nearest neighbours are listed, so longer bonds may be left out.", "The remaining notes are on the crystal's structure and ground state.", "r²SCAN+rVV10 puts Cu's and Ag's filled d levels too high, so such a compound's gap is typically 0.6 to 1.1 eV too narrow, and can close.", "With spin–orbit coupling a gap in r²SCAN+rVV10 is usually too narrow, so it needn't be nearer the real one than the gap without."], "caution": "Some of these results are doubtful; see the notes after them.", "values": {"host_band_gap_eV": 1.3, "stable_charges": [3, 1], "further_charges_may_be_stable": true, "transition_levels": [{"charges": "+3/+1", "above_valence_band_eV": 0.69, "below_conduction_band_eV": 0.6}], "formation_energy_with_fermi_level_at_valence_band_top_eV": {"+3": -0.07, "+1": 1.32}, "formation_energy_with_fermi_level_in_mid_gap_eV": 1.88, "growth_for_these_energies": {"favours_the_defect": "most", "chemical_potentials_from_elements_at_0_K_eV": {"Bi": -0.09}, "in_equilibrium_with": ["elemental Cu", "solid Bi₂S₃ from the Materials Project"]}, "opposite_growth": {"chemical_potentials_from_elements_at_0_K_eV": {"Bi": -0.25}, "in_equilibrium_with": ["solid Bi₂S₃ from the Materials Project", "solid Cu₃S₂ (structure by analogy)"], "adds_to_formation_energy_eV": 0.16}}, "structure": {"cell": {"a": 6.18, "b": 3.891, "c": 14.362}, "sites": [["Bi", "4c", 0.2323, 0.25, 0.0623], ["Cu", "4c", 0.2443, 0.25, 0.8285], ["S", "4c", 0.1389, 0.25, 0.4011], ["S", "4c", 0.377, 0.25, 0.6804]], "relaxed_in": "r²SCAN+rVV10", "starting_structure": "a measured one from the Crystallography Open Database"}, "ground_state": {"method": "r²SCAN+rVV10", "program": "our DFT code", "energy_above_hull_meV_per_atom": 0, "magnetic_order": "none"}, "notes_on_the_results": {"notes": ["Aligned by the mean electrostatic potential, HSE06's valence-band top lies 0.55 eV below r²SCAN+rVV10's, and its conduction-band bottom 0.03 eV above r²SCAN+rVV10's, whose gap is 0.72 eV with the supercell's settings. These values leave out spin–orbit coupling, which narrows the ground state's gap by 0.17 eV. Unless it is said below, a deep level stays put while those edges move, so its depth changes by that edge's shift.", "The level (+3/+1) takes more than one electron at once (negative U), and there the charge +2 lies 0.47 eV higher by a hydrogen-like estimate.", "At a charge of +3, it has 6 S at 2.70 to 2.91 Å and 2 Cu at 2.88 Å, and 2 Cu atoms have moved 0.9 to 1.0 Å away from it. At a charge of +1, it has 5 S at 2.66 to 2.95 Å, 4 Cu at 2.98 to 3.03 Å and 1 Bi at 2.99 Å, and one S atom has moved 0.8 Å away from it.", "From its element at 0 K, whatever else that would form, it costs 0.09 eV less.", "No run was made at a negative charge, since the search stops where PBEsol shows no level of the defect's own for more electrons, so such a state isn't ruled out. The search stops at a charge of +3, though the defect has more electrons to lose. So a level may be missing, and the formation energy too high where the Fermi level is low.", "No charge more negative than +1 was calculated. The defect may rearrange again to take more carriers, so which of those are stable isn't known.", "These numbers aren't settled, and are only for information. With the Fermi level at the valence-band top, the formation energy came out at 2.60 eV at a charge of 0. Counted from the valence-band top, the runs put the level (+1/0) at 1.28 eV.", "With the Fermi level less than 0.02 eV above the valence-band top its energy is below zero, so it would form until it had pushed the Fermi level back."]}, "run_times": {"this_property": ["Our DFT code, r²SCAN single point, 2 runs (16 atoms): 7 s (24 k-points) and 14 s (112 k-points) on 4 vCPUs (AMD EPYC).", "Our DFT code, r²SCAN single point with band energies, 2 runs (16 atoms, 80 k-points): 9 s (bands at 52 k-points) and 12 s (bands at 103 k-points) on 16 vCPUs (AMD EPYC).", "Our DFT code, r²SCAN single point with band energies, 2 runs (16 atoms): 16 s (80 k-points, bands at 22 k-points) and 18 s (64 k-points, bands at 4 k-points) on 4 vCPUs (AMD EPYC).", "Our DFT code, HSE06 single point with band energies (16 atoms, 64 k-points, bands at 5 k-points): 2.5 min on 32 vCPUs (AMD EPYC).", "Our DFT code, r²SCAN DFPT Γ-point phonons, permittivity and Born charges with their ground state (16 atoms, 80 k-points, 288-point k-mesh for the density and further k-points of its own for the field's response): 4.0 min on 16 vCPUs (AMD EPYC).", "pydefect, finite-size charge corrections, 15 runs: 2 to 3 s each on 4 vCPUs, summing to 39 s.", "Its runs, timed or not, include those on the perfect crystal, and any on an element, but not those behind its hull of competing phases."]}}